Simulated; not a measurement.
{"formula": "ZnIn2Se2S2", "space_group": "C2", "property": "band gap", "method": {"name": "HSE06, without phonons or spin–orbit coupling, but for the values that name the coupling", "program": "dft", "known_error": "In our tests on 150 semiconductors to which it gave 1 to 4 eV, HSE06 missed the measured gap by 0.3 eV on average, and was up to about 1 eV too narrow in ionic ones."}, "structure": {"cell": {"a": 7.849, "b": 11.291, "c": 5.585, "beta": 134.44}, "sites": [["Zn", "2a", 0, 0, 0], ["In", "2a", 0, 0.503, 0], ["In", "2b", 0, 0.7586, 0.5], ["Se", "4c", 0.2104, 0.1372, 0.477], ["S", "4c", 0.2469, 0.3772, 0.9741]], "relaxed_in": "r²SCAN+rVV10", "starting_structure": "a calculated one from the Open Quantum Materials Database"}, "values": {"band_gap_eV": 2.14, "gap_type": "direct", "valence_top_at": "Γ", "conduction_bottom_at": "Γ", "least_direct_gap_eV": 2.14, "band_gap_with_spin_orbit_eV": 2.1}, "ground_state": {"method": "r²SCAN+rVV10", "program": "dft", "energy_above_hull_meV_per_atom": 20, "band_gap_eV": 1.63, "magnetic_order": "none"}, "notes_on_the_results": {"notes": ["The gap with spin–orbit coupling is HSE06's, less the 0.04 eV that the coupling takes from the gap in r²SCAN on this structure."]}, "run_times": {"this_property": ["HSE06 single point with band energies (7 atoms, 48 k-points, bands at 2 k-points): 28 s on 16 vCPUs (AMD EPYC).", "r²SCAN single point, 2 runs (7 atoms): 9 s (48 k-points) and 21 s (224 k-points) on 4 vCPUs (AMD EPYC).", "r²SCAN single point with band energies, 2 runs (7 atoms, 48 k-points): 10 s (bands at 5 k-points) and 19 s (bands at 94 k-points) on 4 vCPUs (AMD EPYC).", "r²SCAN+SOC single point with band energies (7 atoms, 48 k-points, with a search for the band edges over many further k-points): 28 s on 16 vCPUs (AMD EPYC).", "Together these used 19 vCPU-minutes.", "Of these, the runs added for a study of the band edges with spin–orbit coupling (methods run: r²SCAN, r²SCAN+SOC) used 11 vCPU-minutes.", "A calculation may also rest on runs that weren't added for it."]}}